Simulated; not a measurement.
{"formula": "Y3CuSnS7", "space_group": "P6_3", "property": "effective masses", "method": {"name": "r²SCAN without spin–orbit coupling or phonons, as the bare bands' conductivity masses, averaged over each edge's carriers at 300 K", "program": "The DFT code and BoltzTraP2 26.3.1", "known_error": "In our tests against HSE06 with spin–orbit coupling, r²SCAN's mean masses were 8% off for the electrons of 12 semiconductors and 13% off for the holes of nine, which were mostly too light."}, "notes": ["A carrier's mass is the harmonic mean over directions.", "The distance to the next band is the least at one k-point, among the states within 0.1 eV of the edge.", "Coordinates of k are in the reciprocal axes of the conventional cell.", "The remaining notes are on the crystal's structure and ground state.", "r²SCAN puts Cu's and Ag's filled d levels too high, so such a compound's gap is typically 0.6 to 1.1 eV too narrow, and can close."], "structure": {"cell": {"a": 9.736, "c": 6.259}, "sites": [["Y", "6c", 0.1526, 0.3602, 0], ["Cu", "2a", 0, 0, 0.3847], ["Sn", "2b", "1/3", "2/3", 0.5648], ["S", "2b", "1/3", "2/3", 0.184], ["S", "6c", 0.0831, 0.5612, 0.7449], ["S", "6c", 0.1161, 0.2607, 0.4173]], "relaxed_in": "r²SCAN", "starting_structure": "a calculated one from the Materials Project"}, "values": {"electron_mass_mₑ": 0.78, "electron_masses_by_direction_mₑ": {"in the ab plane": 1.6, "along c": 0.39}, "electron_density_of_states_mass_mₑ": 1.5, "effective_density_of_conduction_states_at_300_K_per_cm3": 4.5e+19, "conduction_bottom_at": "near k = (0, 0, 0.36)", "distance_to_the_next_conduction_band_eV": 0.3, "hole_mass_mₑ": 1.4, "hole_masses_by_direction_mₑ": {"in the ab plane": 1.1, "along c": 2.9}, "hole_density_of_states_mass_mₑ": 2.0, "effective_density_of_valence_states_at_300_K_per_cm3": 7.2e+19, "valence_top_at": "near k = (0, 0, 0.36)", "distance_to_the_next_valence_band_eV": 0.0}, "ground_state": {"method": "r²SCAN", "program": "dft", "energy_above_hull_meV_per_atom": 15, "magnetic_order": "none"}, "run_times": {"this_property": ["r²SCAN single point with band energies, 6 runs (24 atoms, 36 k-points): from 12 s (bands at 20 k-points) to 91 s (bands at 320 k-points) on 16 vCPUs (AMD EPYC), summing to 6.3 min.", "r²SCAN single point with band energies (24 atoms, 36 k-points, bands at 2 k-points): 22 s on 4 vCPUs (AMD EPYC).", "BoltzTraP2, band interpolation and Boltzmann transport (24 atoms, 6 bands, 614 irreducible k-points): 16 s on 4 vCPUs (AMD EPYC).", "Together these used 1.7 vCPU-hours."]}}